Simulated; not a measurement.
{"formula": "MgAu2Ga3", "space_group": "Immm", "property": "electric field gradients and quadrupole couplings", "method": {"name": "r²SCAN", "program": "dft", "known_error": "These runs use's own PAW data, which differ from the ground state's."}, "notes": ["The gradients are for atoms at rest. Vzz is the tensor's principal value of largest size. A coupling is the size of eQVzz/h, for the isotope's tabulated quadrupole moment Q (Stone, IAEA, INDC(NDS)-0833, 2021). A site's number counts its element's sites in the structure's order.", "Spin–orbit coupling is left out, which can move the gradients at and beside Au. In our tests it moved some heavy elements' by next to nothing, and Bi's in Bi₂Se₃ by over half."], "caution": "Some of these results are doubtful; see the notes after them.", "values": {"sites": {"Mg": {"Vzz_1e21_V_per_m2": 1.22, "asymmetry": 0.35, "isotope": "25Mg", "quadrupole_coupling_size_MHz": 5.89, "highest_NQR_line_MHz": 1.73}, "Au1": {"Vzz_1e21_V_per_m2": -14.9, "asymmetry": 0.61, "Vzz_axis": "along b (towards a neighbouring Au)", "isotope": "197Au", "quadrupole_coupling_size_MHz": 197, "highest_NQR_line_MHz": 104}, "Au2": {"Vzz_1e21_V_per_m2": 23.1, "asymmetry": 0.42, "Vzz_axis": "along c", "isotope": "197Au", "quadrupole_coupling_size_MHz": 306, "highest_NQR_line_MHz": 157}, "Ga1": {"Vzz_1e21_V_per_m2": 12.3, "asymmetry": 0.99, "isotope": "69Ga", "quadrupole_coupling_size_MHz": 50.7, "highest_NQR_line_MHz": 29.2}, "Ga2": {"Vzz_1e21_V_per_m2": 4.0, "asymmetry": 0.92, "isotope": "69Ga", "quadrupole_coupling_size_MHz": 16.5, "highest_NQR_line_MHz": 9.37}}}, "structure": {"cell": {"a": 3.982, "b": 8.375, "c": 13.082}, "sites": [["Mg", "4i", 0, 0, 0.3818], ["Au", "4g", 0, 0.331, 0], ["Au", "4j", 0.5, 0, 0.2205], ["Ga", "4h", 0, 0.356, 0.5], ["Ga", "8l", 0, 0.2056, 0.181]], "relaxed_in": "r²SCAN", "starting_structure": "a calculated one from the Alexandria database"}, "ground_state": {"method": "r²SCAN", "program": "dft", "energy_above_hull_meV_per_atom": 47, "magnetic_order": "none"}, "notes_on_the_results": {"notes": ["By Löwdin's projections in the DFT code, Au1's d orbitals hold 9.62 electrons, and dxy + dx²−y² − (dxz + dyz)/2 − dz² is −0.03, with z along the axis of Vzz; Au2's d orbitals hold 9.59 electrons, and dxy + dx²−y² − (dxz + dyz)/2 − dz² is −0.10, with z along the axis of Vzz. These counts move charge from anions to cations, so they compare only between sites with like neighbours, and to about 0.03 electron. A positive imbalance makes Vzz more positive, but uneven p orbitals, which aren't counted, often outweigh it.", "The gradient at Au1 and Au2 is less sure than the known error says. Those of linear gold(I) were 11 to 38% too small, and those of square-planar gold(III) up to 1.9 mm/s off, most of all where the measured one is near zero.", "At Mg, Ga1 and Ga2, a coarser mesh of k-points may change the gradient by up to a quarter, or by 0.04 × 10²¹ V/m² where it is small.", "Where the asymmetry is near 1, Vzz's sign and axis say little."]}, "run_times": {"this_property": ["r²SCAN single point with electric field gradients (12 atoms, 864 k-points): 44 s on 4 vCPUs (Intel Xeon).", "r²SCAN single point with electric field gradients on a coarser k-mesh as a check (12 atoms, 432 k-points): 28 s on 4 vCPUs (Intel Xeon).", "r²SCAN single point (12 atoms, 384 k-points): 47 s on 4 vCPUs (AMD EPYC).", "Together these used 7.9 vCPU-minutes."]}}